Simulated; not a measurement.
{"fragment": "Ta((CH3)3CNH2)(NH2)", "formula": "TaC4H13N2", "face": "ε-TaN(10-11)", "about": "Part of a network of reactions for the thermal atomic layer deposition of TaN on itself. The slab was cut from the crystal at rev-vdW-DF2's lattice (a = 5.210, c = 2.913 Å), and is 9.2 Å thick, with its lowest 58% of atoms held and N outermost. In rev-vdW-DF2 it had the lowest surface energy of 12 endings with the film's own formula, of 4 low-index faces that aren't polar, each in its smallest cell. In rev-vdW-DF2's tests of this slab with Cl, CO and an adatom, a finer k-mesh than the energies' moved an energy of adsorption by up to 0.02 eV (0.7%), a wider cell (where the site was the same) by 0.006 eV (0.3%), and more held layers by 0.03 eV (1.1%), where the percentages are of those energies' mean size. Vibrations are taken on a rigid slab, so by the reduced mass the stretch of a bond to one of its N, other than H's, can be a quarter or more too low. The film is taken to be this form of the crystal, though it may grow in another, or be amorphous.", "method": "Plane-wave PAW DFT. rev-vdW-DF2 made the structures and vibrations, from starts that learned potentials proposed, and r²SCAN+rVV10, optB88-vdW and RPBE are single points on those structures. optB88-vdW is close kin to rev-vdW-DF2, so their agreement shows little, and RPBE has no dispersion, so it binds large fragments too weakly. A star marks what is adsorbed. Each fragment is alone in its cell on a clean face, where a film that grows is crowded and rough. Energies are electronic, with no zero-point energy unless they say so. The slab is Ta48N48, with its lowest 56 atoms held, in a cell of 1.12 nm² by 27.5 Å, with a dipole correction. Its k-mesh is 2×2 shifted for structures and 3×3 shifted for energies, which are extrapolated from a Gaussian smearing of 0.2 eV. Each energy had a search for lower electronic states. rev-vdW-DF2's also tested for a magnet, and the other methods have spin only where it found one. Free molecules and solids were relaxed in rev-vdW-DF2 too, in cells and meshes of their own, and each method has one cutoff for them and the slab. Atoms count as bonded within 1.22 times the sum of their covalent radii plus 0.1 Å, and hollows of different stacking aren't told apart. Wavenumbers are with the slab held still, so by the reduced mass the stretch of a bond to one of its atoms is too low, by up to about half where that atom is much the lighter.", "search": "The learned potential PET-MAD relaxed 112 starts, which were made by docking it at random sites. It then tried 96 changes to the lowest. Another learned potential relaxed 144 more starts. DFT relaxed 5 of the proposed structures.", "known_errors": ["Against 9 binding energies of H, O and small molecules on Ru, Rh and Ir, derived from measurements, the mean absolute error was 0.33 eV (29% of the mean size) in rev-vdW-DF2, 0.49 (43%) in r²SCAN+rVV10, 0.33 (29%) in optB88-vdW and 0.29 (25%) in RPBE. In rev-vdW-DF2, all of them were too strong. RPBE's error is mostly that of NH₃ and two alkanes, which it binds too weakly or not at all. In rev-vdW-DF2, 7 differences between them of over 0.2 eV (0.61 on average) were 25% off, and 100% had the right sign. So rev-vdW-DF2 missed our pass mark (0.2 eV and 25%, with differences under 50% off and 85% right in sign). Trends between faces are barely tested. No measured case had a halogen, a precursor or a large ligand, or was on Mo or a compound.", "In all 26 whole reactions that were checked against tabulated enthalpies (of metal halides, carbonyls and RuO₄), all four methods put the way from the gaseous precursor to the film too far uphill, by a mean 1.6 to 1.9 eV a molecule (47% to 57% of the mean size). Their spread doesn't show this error, and how it's shared among the steps is unknown.", "A random 75 early fragments were searched again, about three times as hard and from another seed. In rev-vdW-DF2 that found a state over 0.1 eV lower (3% of a mean formation energy) in 6 of them, by at most 0.8 eV. The larger ones among them had had about 50 to 65 starts on PET-MAD, where later ones have 112."], "first_starts_that_became_something_else_on_PET-MAD": {"Ta((CH3)3CNH2)* + NH2*": 4, "Ta((CH3)3CNH)(NH2)* + H*": 2}, "formation_energy_eV": {"reaction": "Ta(solid) + 4 CH4(g) + 2 NH3(g) → Ta((CH3)3CNH2)(NH2)* + 4.5 H2(g)", "rev-vdW-DF2": 0.33, "r²SCAN+rVV10": 0.46, "optB88-vdW": 0.17, "RPBE": 2.32, "range": "2.15 eV, 262% of their mean size (0.29 eV without RPBE)", "signs": "agree"}, "in_rev-vdW-DF2": {"bonded": "Ta to 2 N and 4 Ta; N to 1 Ta", "bonds_to_the_slab_Å": {"Ta1–N(s)": [2.03, 2.09], "Ta1–Ta(s)": [2.83, 2.83, 3.17, 3.19], "N18–Ta(s)": [2.42]}, "own_bonds_Å": {"C2–C6": 1.53, "C6–C7": 1.53, "C6–C11": 1.53, "Ta1–N15": 2.3, "C6–N15": 1.51, "Ta1–N18": 2.09}, "bader_charge_e": 0.85, "bader_charges_e": {"Ta1": 1.4, "C2": 0.01, "C6": 0.32, "C7": 0.02, "C11": 0.02, "N15": -1.06, "N18": -1.3}, "work_function_eV": {"clean": 4.28, "with_it": 2.65}, "d_band_centre_of_the_bonded_atoms_when_clean_eV": 0.95, "largest_move_of_a_slab_atom_Å": 0.19, "wavenumbers_cm-1": "34 43 49 94 100 107 136 177 196 216 228 256 277 291 325 362 402 428 511 519 563 595 640 696 726 874 909 915 939 985 997 1076 1093 1191 1244 1293 1357 1362 1387 1424 1427 1432 1447 1457 1462 1473 1561 2919 2937 2944 2984 3002 3006 3010 3015 3024 3291 3337 3360 3420", "poses_and_their_eV_above_it_on_the_structures_mesh": [["Ta to 2 N and 4 Ta; N to 1 Ta", 0.0], ["Ta to 2 N and 4 Ta; N to 1 Ta", 0.1], ["Ta to 2 N and 4 Ta; N to 1 Ta", 0.11]], "structure_Å": "Ta1 0.00 0.00 0.97; C2 -2.18 -1.41 3.43; H3 -2.91 -1.39 4.26; H4 -2.32 -2.36 2.88; H5 -2.42 -0.59 2.74; C6 -0.76 -1.30 3.99; C7 -0.46 -2.47 4.93; H8 -0.58 -3.43 4.41; H9 -1.15 -2.46 5.79; H10 0.57 -2.41 5.32; C11 -0.57 0.04 4.71; H12 -0.78 0.88 4.04; H13 -1.25 0.10 5.57; H14 0.46 0.14 5.08; N15 0.20 -1.34 2.83; H16 1.16 -1.25 3.18; H17 0.16 -2.27 2.39; N18 0.27 1.98 1.58; H19 -0.48 2.60 1.93; H20 1.17 2.31 1.93; Ta(s) -1.72 0.09 -1.28; Ta(s) 0.27 -2.59 -0.88; Ta(s) 0.27 2.66 -0.74; N(s) 0.34 0.59 -0.95; Ta(s) 2.42 -0.04 -0.50; N(s) -1.21 -1.49 0.15"}, "run_times": ["a search for a fragment's poses with the learned potential PET-MAD (116 atoms): 1,222 s on 16 vCPUs (AMD EPYC).", "relaxations with a learned potential, and not DFT (116 atoms): 43 s on one shared H100.", "rev-vdW-DF2 relaxation of a slab, 6 runs (96 to 116 atoms): 72 to 2,053 s each on 16 vCPUs (AMD EPYC, Intel Xeon).", "rev-vdW-DF2 single point on a slab, with a search for lower electronic states, 3 runs (96 to 116 atoms): 88 to 692 s each on 16 vCPUs (AMD EPYC, Intel Xeon).", "r²SCAN+rVV10 single point on a slab, with a search for lower electronic states, 2 runs (96 to 116 atoms): 280 to 377 s each on 16 vCPUs (AMD EPYC).", "optB88-vdW single point on a slab, with a search for lower electronic states, 2 runs (96 to 116 atoms): 127 to 149 s each on 16 vCPUs (AMD EPYC, Intel Xeon).", "RPBE single point on a slab, with a search for lower electronic states, 2 runs (96 to 116 atoms): 103 to 117 s each on 16 vCPUs (Intel Xeon).", "rev-vdW-DF2 force constants of an adsorbate by finite differences in the DFT code, 4 runs (116 atoms): 806 to 1,321 s each on 16 vCPUs (AMD EPYC, Intel Xeon)."]}